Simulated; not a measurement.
{"formula": "Cs2TlGe2I7", "space_group": "C2/m", "property": "Bader charges", "method": {"name": "r²SCAN+rVV10, with Bader's analysis of the density", "program": "our DFT code", "known_error": "In our tests on over 100 crystals, our DFT code's and VASP's mean charges of an element differed by 0.01 e in the median, and by about 0.3 e at most, in perchlorates, where our DFT code's match a calculation with all the electrons."}, "notes": ["Sites are numbered by element in the order of the structure's list, and are given only where an element's atoms differ by 0.05 e or more.", "A Bader charge is not an oxidation state: in a salt it's usually smaller, and in an alloy it also counts how the atoms share the space.", "Our own script averages the atoms' charges, and gives any maximum of the density on a bond between two like atoms of a non-metal or metalloid to those atoms.", "The values leave out spin–orbit coupling.", "The remaining notes are on the crystal's structure and ground state.", "Without spin–orbit coupling, the gap in r²SCAN+rVV10 of a halide of Tl or Pb is typically about 10% too narrow.", "With spin–orbit coupling a gap in r²SCAN+rVV10 is usually too narrow, so it needn't be nearer the real one than the gap without."], "structure": {"cell": {"a": 8.27, "b": 8.223, "c": 15.634, "beta": 104.53}, "sites": [["Cs", "4i", 0.1746, 0, 0.3572], ["Tl", "2a", 0, 0, 0], ["Ge", "4i", 0.3889, 0, 0.8036], ["I", "2b", 0, 0.5, 0], ["I", "4i", 0.3056, 0, 0.6085], ["I", "8j", 0.1639, 0.2493, 0.8178]], "relaxed_in": "r²SCAN+rVV10", "starting_structure": "a calculated one from the Alexandria database"}, "values": {"mean_charges_e": {"Cs": 0.83, "Tl": 0.74, "Ge": 0.73, "I": -0.55}, "charges_of_unlike_sites_e": {"I1": -0.52, "I2": -0.65, "I3": -0.51}, "mean_basin_volumes_Å3": {"Cs": 41.5, "Tl": 37.6, "Ge": 18.5, "I": 49.0}}, "ground_state": {"method": "r²SCAN+rVV10", "program": "our DFT code", "energy_above_hull_meV_per_atom": 50, "magnetic_order": "none"}, "notes_on_the_results": {"notes": ["The basins leave out 3% of the cell, where the density is under 0.001 electrons per bohr³."]}, "run_times": {"this_property": ["Our DFT code, r²SCAN+rVV10 single point with Bader charges (12 atoms, 96 k-points): 18 s on 16 vCPUs (Intel Xeon)."]}}